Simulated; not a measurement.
{"formula": "AgTi4S8", "space_group": "C2/m", "property": "optical response and colour of a metal", "method": {"name": "r²SCAN", "program": "dft", "known_error": "In our tests on 21 metals, its reflectance near 633 nm missed the measured one by 4 percentage points in the median, but by 19 to 28 in copper, TiN and AuAl₂, and in an earlier test by 38 in VN."}, "notes": ["The spectrum is that of independent particles, without local fields or spin–orbit coupling. The free electrons' damping isn't calculated, but taken as 0.1 eV. The transitions between bands are smeared by 0.1 eV, and their lifetimes, which would smooth peaks and dips, are left out.", "A reflectance is a flat surface's at normal incidence, and the colour is that of its mirror reflection in daylight. They and ε are means over polarisations. The film is free-standing and has that mean ε, and the sunlight is AM1.5G. The sphere is far smaller than the wavelength, and a value for a range is a mean over photon energy. The dip is the lowest clear local minimum from 390 to 750 nm, and its place is only rough.", "The lowest plasmon is taken as the first energy at which ε₁ rises through zero with an ε₂ under 2, or under 5 if that zero is sharp. The strongest peak of energy loss can lie far higher."], "caution": "The crystal's structure or ground state is in some doubt; see the notes after the results.", "structure": {"cell": {"a": 11.887, "b": 6.87, "c": 8.649, "beta": 132.7}, "sites": [["Ag", "2a", 0, 0, 0], ["Ti", "4h", 0, 0.2554, 0.5], ["Ti", "4i", 0.2541, 0, 0.5052], ["S", "4i", 0.026, 0, 0.7187], ["S", "4i", 0.4718, 0, 0.2747], ["S", "8j", 0.2237, 0.2516, 0.2765]], "relaxed_in": "r²SCAN", "starting_structure": "a guess, made by putting other elements into another crystal's structure, and relaxing or resizing it with learned potentials"}, "values": {"unscreened_plasma_energy_of_free_electrons_eV": 2.2, "least_unscreened_plasma_energy_over_polarisations_eV": 1.24, "polarisation_of_plasmon_and_onset": "in the direction in which the crystal conducts best", "lowest_plasmon_eV": 0.63, "interband_onset_eV": null, "width_of_clear_window_above_plasmon_eV": 0.0, "reflectance_percent": {"450 nm": 26, "550 nm": 38, "633 nm": 33, "650 nm": 34}, "permittivity_at_633_nm": {"ε1": 7.3, "ε2": 8.3}, "dip_in_reflectance": {"wavelength_nm": 420, "reflectance_percent": 23}, "interband_ε2": {"0.5 eV": 1.5, "0.75 eV": 1.8, "1 eV": 7.7, "1.25 eV": 9.6, "1.5 eV": 11, "2 eV": 8.7, "3 eV": 4.5, "5 eV": 8.0}, "colour_CIELAB": {"L*": 67, "a*": -7, "b*": 13, "C*": 15}, "sunlight_absorbed_by_an_opaque_piece_percent": 65, "daylight_through_a_10_nm_film_percent": 41, "width_of_hyperbolic_range_eV": 0.08, "absorption_of_a_small_sphere_in_water_um2_per_um3": {"400 to 700 nm": 15, "700 to 1350 nm": 5.0}, "mean_interband_ε2_from_800_to_2500_nm": 6.4}, "ground_state": {"method": "r²SCAN", "program": "dft", "energy_above_hull_meV_per_atom": 0, "magnetic_order": "none"}, "notes_on_the_results": {"notes": ["The free electrons' plasma energy is 2.20 eV (2.6 along b, 2.5 along a and 1.2 perpendicular to the ab plane). The plasmon is given for light polarised in the direction in which the crystal conducts best. With the transitions between bands, the lowest plasmon lies at 0.63 eV, where that polarisation's ε₁ rises through zero and ε₂, with the free electrons' part, is 3.7. With such a loss a zero counts only if its width is under a fifth of its energy, and this one's width is 0.10 eV, which depends on the assumed damping.", "Up to 8 eV, the mean ε₂ of the transitions between bands has local peaks of 11 at 1.5 eV, 11 at 2.2 eV and 11 at 4.2 eV. For light polarised in the direction in which the crystal conducts best, the ε₂ of the transitions between bands is already over 1 at 0.3 eV, the lowest energy that is looked at, so no onset is given. It is over 1 at the plasmon, so no clear window, in which it would stay under 1, opens there.", "At 633 nm, depending on the polarisation, the reflectance runs from 31 to 35%, a contrast of 5 points by the unrounded values.", "Between 0.5 and 5 eV, a small sphere of it in water absorbs with its most prominent peak at 2.64 eV, where its cross-section for each volume is 22 μm² per μm³ and ε is 1.6 + 6.6i for the polarisation that absorbs most. By 5 eV that cross-section has risen further, to 54. The sphere's plasmon needs ε₁ near −3.5 and a small ε₂.", "From 0.48 eV to 0.56 eV the crystal is hyperbolic: ε₁ is negative for one polarisation and positive for another, and in both larger in size than ε₂. The loss matters least at 0.51 eV, where ε is −10 + 6.4i along b and 3.6 + 2.2i perpendicular to the ab plane. Its lower end is set by the positive ε₁, and just beyond it ε is 2.5 + 2.7i perpendicular to the ab plane. Its upper end is set by the negative ε₁, and just beyond it ε is −4.6 + 4.7i along b.", "The remaining notes are on the crystal's structure and ground state.", "Learned potentials relaxed some other structures of this formula and put them higher, and DFT didn't calculate them, so one may still be lower."]}, "run_times": {"this_property": ["r²SCAN single point with independent-particle optics (13 atoms, 240 k-points, 120-point k-mesh for the optics, 155 bands, k·p interpolation between the k-points): 38 s on 16 vCPUs (AMD EPYC)."]}}